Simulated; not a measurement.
{"material": "amorphous SiO₂/largely crystalline HfO₂ with an oxide layer of 75% Li and 25% Ta", "family": "dipole layers between amorphous silica and largely crystalline hafnia", "design": {"dopant": "Ta", "codopant": "Li", "share": 75}, "added_cations_1e14_per_cm2": {"Li": 5.44, "Ta": 1.81}, "method": "Learned potentials made this structure. NEP89 quenched the two films, and PET-MAD relaxed them, and then, with every mass set to 25 u, melted the middle of the stack at 5000 K, held it at 3200 K for 4.5 ps, cooled it to 1400 K in 9 ps and then to 100 K, and relaxed it. r²SCAN at 500 eV (PAW, Γ point, dipole correction) then relaxed it for up to 12 steps, towards 0.12 eV/Å. Atoms tagged 0 stayed where the potentials put them, and those tagged 2 moved as one body. The undoped stacks' and crystalline oxides' values were calculated beforehand in the DFT code, with the same PAW files. A threshold shift is the vacuum step of a blank, which is the same stack with a layer of HfO₂, less this stack's.", "check_against_measurements": "This method missed its check: for six elements, differences between mean shifts were 0.32 V off, where 0.25 was allowed and predicting no change gives 0.44. That supports a large change's direction, and not its size. The other quantities are unchecked. No measured shift was compared for Li.", "limits": "There is no silicon channel, gate metal or fixed charge, and the layer was put at the interface by hand. The potentials have no explicit long-range electrostatics. PET-MAD's energies favour large dipoles more than r²SCAN's do, so it probably exaggerates differences between layers. The slab's free faces can set its gap. The melt's height is fixed by an assumed volume for each oxide, which the added thickness mostly repeats.", "note": "This is one small glass. Its step scatters from glass to glass by 0.6 to 1.2 V, depending on the layer, so only the mean of many is a prediction. A state's shares are as the DFT code divides it among the atoms, and another division would give other shares.", "zero_of_the_shifts": "The blank only adds HfO₂ to HfO₂, which should shift nothing, yet its vacuum step lies 0.26 ± 0.05 V from that of the stack with no layer, for an unknown cause. So the zero of these shifts is unsure by about that much, and those from the blank were mostly more negative than the measured ones.", "threshold_shift_of_all_cells_V": {"mean": -0.899, "standard_error": 0.077, "cells": 127, "mean_from_the_stack_with_no_layer": -0.644}, "r2SCAN": {"vacuum_step_hafnia_less_silica_eV": -0.898, "slab_gap_eV": 3.185, "highest_filled_state_shares": {"O": 0.93, "Si": 0.05, "Hf": 0.0, "Li": 0.02, "Ta": 0.0}, "lowest_empty_state_shares": {"O": 0.36, "Si": 0.01, "Hf": 0.12, "Li": 0.0, "Ta": 0.5}, "threshold_shift_V": -0.963, "largest_force_left_eV_per_angstrom": 0.11, "dopants": {"Li": {"effective_coordination_number": 2.97, "oxygen_bond_angstrom": 1.938, "share_of_its_oxygens_on_Si": 0.26, "share_of_its_oxygens_on_Hf": 0.84}, "Ta": {"effective_coordination_number": 4.79, "oxygen_bond_angstrom": 1.932, "share_of_its_oxygens_on_Si": 0.2, "share_of_its_oxygens_on_Hf": 0.8}}, "Si_O_Si_bridges": 43, "oxygens_on_one_Si": 10, "O_O_bonds": 0}, "structure_from_the_learned_potentials": {"cell_angstrom": [10.5, 10.5, 28.0], "elements": "O O O O Si O Si O O O O O Si O O Si Si Si O Si Si O O O Si O Si O O Si O O O Si O O O O O Si Si O O Si O O O O O Si Si O O O O O O Si Si O Si O O O Si Si O O Si O O Si O Hf Hf O O O O O O O O O O O O Hf O O Hf Hf O O O Hf Hf O O Hf O Hf Hf O Hf Hf Hf Hf O O Hf O Hf O O O O O O O O O O Hf O O O O Hf Hf Hf Hf O O O O Hf O Hf O O Hf O O O O O O O Li Li Ta O Li Ta Li O Li O Li", "tags": "0100111100100001010001101111000100100000111011001000101111110001101011012121122222111221122212221112111211211122221211112111212221121222222121111111111111111111", "positions_angstrom": [[7.958, 3.794, 7.589], [6.168, 8.818, 10.048], [5.118, 6.359, 5.289], [9.864, 5.05, 6.038], [2.925, 9.632, 9.566], [0.774, 2.843, 9.654], [0.561, 3.268, 12.373], [6.021, 0.211, 12.01], [9.252, 0.925, 7.74], [0.346, 1.408, 5.607], [2.789, 1.035, 15.04], [6.62, 9.999, 7.602], [1.799, 3.466, 8.551], [5.679, 4.941, 7.377], [5.818, 0.955, 5.43], [2.527, 8.187, 12.434], [1.825, 1.175, 6.284], [6.948, 9.854, 11.024], [1.164, 7.209, 6.495], [4.845, 2.131, 5.98], [5.746, 4.946, 5.745], [6.077, 3.786, 9.619], [2.041, 3.808, 12.84], [1.703, 10.051, 6.29], [0.951, 1.35, 10.309], [2.228, 6.598, 12.336], [8.212, 7.175, 11.369], [4.576, 4.968, 11.309], [5.318, 7.782, 7.618], [0.31, 5.913, 7.069], [3.46, 8.271, 5.944], [0.868, 1.759, 11.865], [8.858, 8.914, 8.769], [5.643, 9.071, 8.552], [2.972, 8.753, 10.955], [2.117, 8.838, 8.369], [7.311, 4.863, 5.28], [4.976, 3.59, 5.228], [1.847, 2.175, 7.573], [2.095, 8.552, 6.77], [9.124, 7.41, 9.251], [7.838, 1.823, 14.806], [4.719, 2.272, 11.056], [9.296, 1.217, 6.11], [10.311, 0.271, 9.963], [3.258, 3.69, 9.254], [4.357, 10.012, 8.869], [9.771, 6.56, 8.095], [7.707, 6.79, 9.822], [6.4, 3.652, 8.061], [5.002, 7.804, 6.018], [8.697, 2.614, 5.534], [1.233, 9.044, 13.025], [8.28, 0.032, 5.561], [7.764, 0.364, 10.044], [7.228, 2.534, 12.339], [10.318, 4.564, 11.755], [9.01, 0.011, 9.053], [5.735, 1.817, 12.211], [9.769, 7.429, 10.789], [6.719, 10.214, 5.965], [3.318, 1.574, 5.707], [5.481, 2.404, 7.49], [3.517, 8.494, 13.744], [8.447, 1.946, 13.272], [8.514, 4.124, 6.092], [2.311, 0.579, 9.939], [6.064, 8.851, 5.341], [4.514, 3.75, 10.34], [7.834, 8.722, 11.885], [1.253, 4.799, 7.802], [2.173, 5.355, 13.401], [6.156, 2.429, 20.948], [8.493, 9.175, 18.721], [7.621, 2.427, 22.341], [9.29, 2.33, 16.716], [9.961, 4.093, 19.105], [0.903, 5.93, 20.951], [0.904, 9.434, 20.948], [0.906, 2.432, 20.958], [8.879, 9.442, 20.75], [3.667, 7.683, 22.707], [6.065, 6.839, 16.017], [2.019, 9.977, 17.216], [8.221, 4.653, 14.873], [6.473, 4.175, 22.77], [3.63, 9.444, 20.752], [2.158, 9.616, 15.035], [3.936, 6.094, 17.267], [3.666, 4.181, 22.718], [5.043, 7.678, 21.241], [7.626, 5.926, 22.34], [10.068, 7.758, 19.184], [1.228, 7.682, 22.76], [8.882, 2.43, 20.759], [5.037, 0.68, 21.24], [5.854, 6.159, 17.956], [8.102, 9.445, 14.796], [1.933, 7.708, 15.81], [10.287, 0.682, 21.243], [7.484, 10.274, 17.426], [9.639, 9.277, 13.411], [3.77, 9.276, 18.432], [6.479, 7.677, 22.766], [0.923, 8.134, 17.553], [4.11, 7.063, 15.569], [7.626, 9.431, 22.337], [5.05, 2.446, 18.28], [9.762, 9.247, 17.174], [4.713, 0.606, 19.054], [2.376, 5.93, 22.337], [6.153, 9.429, 20.951], [2.374, 2.431, 22.345], [8.913, 4.181, 22.714], [9.768, 2.946, 13.451], [1.222, 0.679, 22.769], [7.748, 4.898, 17.507], [0.148, 10.226, 14.962], [9.729, 0.628, 19.096], [8.947, 0.539, 12.712], [8.913, 0.679, 22.715], [0.106, 6.256, 17.211], [5.224, 4.325, 19.019], [9.21, 5.925, 18.541], [6.47, 0.68, 22.766], [3.439, 2.73, 17.076], [3.664, 0.682, 22.714], [1.225, 4.183, 22.772], [10.291, 7.682, 21.238], [8.944, 2.379, 18.706], [9.401, 5.357, 13.405], [10.29, 4.179, 21.246], [9.306, 7.335, 13.705], [8.88, 5.932, 20.754], [8.918, 7.683, 22.707], [3.633, 5.927, 20.754], [2.375, 9.434, 22.335], [3.631, 2.434, 20.759], [5.038, 4.176, 21.245], [7.635, 7.335, 18.43], [6.154, 5.925, 20.955], [8.885, 0.235, 16.038], [5.064, 7.755, 19.043], [5.014, 2.054, 13.634], [5.304, 1.038, 16.354], [2.356, 7.926, 18.851], [0.746, 5.448, 14.222], [4.281, 8.946, 16.469], [7.064, 2.442, 18.026], [6.365, 5.28, 10.989], [6.004, 9.798, 16.254], [7.596, 3.465, 16.132], [7.739, 5.935, 12.235], [2.066, 1.365, 16.975], [4.298, 2.14, 15.383], [7.666, 7.528, 15.032], [3.36, 5.509, 14.481], [3.078, 6.205, 18.994], [5.738, 3.576, 15.979], [1.313, 5.826, 15.897]]}, "structure_after_r2SCAN": {"cell_angstrom": [10.5, 10.5, 28.0], "elements": "O O O O Si O Si O O O O O Si O O Si Si Si O Si Si O O O Si O Si O O Si O O O Si O O O O O Si Si O O Si O O O O O Si Si O O O O O O Si Si O Si O O O Si Si O O Si O O Si O Hf Hf O O O O O O O O O O O O Hf O O Hf Hf O O O Hf Hf O O Hf O Hf Hf O Hf Hf Hf Hf O O Hf O Hf O O O O O O O O O O Hf O O O O Hf Hf Hf Hf O O O O Hf O Hf O O Hf O O O O O O O Li Li Ta O Li Ta Li O Li O Li", "tags": "0100111100100001010001101111000100100000111011001000101111110001101011012121122222111221122212221112111211211122221211112111212221121222222121111111111111111111", "positions_angstrom": [[7.958, 3.794, 7.589], [6.165, 8.824, 10.045], [5.118, 6.359, 5.289], [9.864, 5.05, 6.038], [2.92, 9.636, 9.574], [0.777, 2.846, 9.653], [0.479, 3.27, 12.386], [5.978, 0.22, 11.979], [9.252, 0.925, 7.74], [0.346, 1.408, 5.607], [2.686, 1.04, 15.074], [6.62, 9.999, 7.602], [1.799, 3.466, 8.551], [5.679, 4.941, 7.377], [5.818, 0.955, 5.43], [2.449, 8.214, 12.448], [1.825, 1.175, 6.284], [6.936, 9.874, 11.014], [1.164, 7.209, 6.495], [4.845, 2.131, 5.98], [5.746, 4.946, 5.745], [6.07, 3.789, 9.614], [1.953, 3.839, 12.837], [1.703, 10.051, 6.29], [0.941, 1.358, 10.319], [2.135, 6.626, 12.344], [8.207, 7.195, 11.377], [4.557, 5.007, 11.274], [5.318, 7.782, 7.618], [0.31, 5.913, 7.069], [3.46, 8.271, 5.944], [0.815, 1.769, 11.872], [8.858, 8.914, 8.769], [5.643, 9.071, 8.552], [2.937, 8.769, 10.973], [2.117, 8.838, 8.369], [7.311, 4.863, 5.28], [4.976, 3.59, 5.228], [1.847, 2.175, 7.573], [2.095, 8.552, 6.77], [9.123, 7.409, 9.254], [7.754, 1.827, 14.825], [4.679, 2.305, 11.062], [9.296, 1.217, 6.11], [10.309, 0.271, 9.963], [3.26, 3.698, 9.234], [4.357, 10.012, 8.869], [9.771, 6.56, 8.095], [7.7, 6.809, 9.82], [6.4, 3.652, 8.061], [5.002, 7.804, 6.018], [8.697, 2.614, 5.534], [1.161, 9.079, 13.025], [8.28, 0.032, 5.561], [7.757, 0.378, 10.032], [7.163, 2.543, 12.363], [10.201, 4.538, 11.756], [9.009, 0.011, 9.055], [5.676, 1.82, 12.223], [9.762, 7.43, 10.792], [6.719, 10.214, 5.965], [3.318, 1.574, 5.707], [5.481, 2.404, 7.49], [3.426, 8.498, 13.772], [8.373, 1.95, 13.301], [8.514, 4.124, 6.092], [2.303, 0.587, 9.944], [6.064, 8.851, 5.341], [4.504, 3.771, 10.33], [7.826, 8.75, 11.872], [1.253, 4.799, 7.802], [2.073, 5.382, 13.408], [5.973, 2.447, 20.984], [8.358, 9.187, 18.752], [7.438, 2.445, 22.377], [9.164, 2.341, 16.757], [9.798, 4.112, 19.144], [0.72, 5.948, 20.987], [0.72, 9.452, 20.984], [0.723, 2.451, 20.994], [8.696, 9.461, 20.786], [3.484, 7.701, 22.743], [5.953, 6.898, 16.056], [1.881, 9.991, 17.264], [8.126, 4.662, 14.898], [6.29, 4.193, 22.806], [3.447, 9.462, 20.788], [2.092, 9.62, 15.08], [3.819, 6.105, 17.282], [3.482, 4.199, 22.754], [4.86, 7.696, 21.278], [7.442, 5.944, 22.376], [9.924, 7.775, 19.214], [1.045, 7.7, 22.796], [8.698, 2.448, 20.795], [4.854, 0.698, 21.276], [5.727, 6.182, 17.988], [8.035, 9.452, 14.81], [1.802, 7.712, 15.846], [10.104, 0.701, 21.279], [7.369, 10.294, 17.449], [9.573, 9.295, 13.439], [3.606, 9.293, 18.466], [6.295, 7.696, 22.802], [0.786, 8.145, 17.582], [3.998, 7.072, 15.594], [7.442, 9.449, 22.373], [4.917, 2.456, 18.306], [9.633, 9.26, 17.214], [4.554, 0.62, 19.083], [2.192, 5.948, 22.373], [5.97, 9.447, 20.988], [2.191, 2.449, 22.381], [8.73, 4.2, 22.75], [9.701, 2.942, 13.481], [1.038, 0.698, 22.805], [7.605, 4.921, 17.523], [0.066, 10.226, 15.008], [9.584, 0.646, 19.138], [8.877, 0.55, 12.731], [8.729, 0.697, 22.751], [-0.062, 6.275, 17.224], [5.08, 4.338, 19.043], [9.062, 5.942, 18.57], [6.287, 0.698, 22.802], [3.339, 2.743, 17.077], [3.48, 0.701, 22.75], [1.042, 4.202, 22.808], [10.107, 7.7, 21.274], [8.803, 2.391, 18.743], [9.292, 5.343, 13.406], [10.106, 4.197, 21.282], [9.226, 7.338, 13.652], [8.697, 5.95, 20.79], [8.734, 7.702, 22.743], [3.45, 5.945, 20.79], [2.191, 9.452, 22.371], [3.447, 2.453, 20.796], [4.854, 4.194, 21.281], [7.492, 7.355, 18.471], [5.971, 5.944, 20.991], [8.794, 0.238, 16.071], [4.909, 7.779, 19.06], [4.929, 2.016, 13.635], [5.204, 1.04, 16.377], [2.211, 7.924, 18.881], [0.638, 5.46, 14.214], [4.107, 8.975, 16.471], [6.933, 2.475, 18.044], [6.346, 5.322, 10.939], [5.872, 9.788, 16.304], [7.491, 3.471, 16.158], [7.681, 5.944, 12.206], [1.931, 1.398, 16.963], [4.207, 2.142, 15.393], [7.56, 7.549, 15.032], [3.254, 5.526, 14.493], [2.943, 6.199, 19.009], [5.638, 3.573, 15.956], [1.151, 5.855, 15.909]]}, "run_times": ["melt and quench of 2 cells with the learned potential PET-MAD, 64 runs (160 atoms): 2,686 to 5,239 s each on 4 vCPUs (AMD EPYC, Intel Xeon).", "r²SCAN relaxation, 127 runs (160 atoms): 99 to 911 s each on 16 vCPUs (AMD EPYC, Intel Xeon).", "HSE06 single point, 3 runs (160 atoms): 622 to 738 s each on 16 vCPUs (Intel Xeon)."]}